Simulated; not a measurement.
{"formula": "Te2I2Br2", "space_group": "P1", "property": "band gap", "method": {"name": "HSE06, without phonons or spin–orbit coupling, but for the values that name the coupling", "program": "dft", "known_error": "In our tests on 150 semiconductors to which it gave 1 to 4 eV, HSE06 missed the measured gap by 0.3 eV on average, and was up to about 1 eV too narrow in ionic ones."}, "notes": ["HSE06's band edges were sought on its k-mesh, at points where the ground state's bands lie at or near their edges, and where its own levels pointed to a narrower gap. So a place that symmetry doesn't fix is usually taken from those bands, and is only rough.", "The change that spin–orbit coupling makes to the gap is from HSE06 made self-consistent with it.", "In our tests on 16 gaps under 4 eV, HSE06 with the coupling was 0.2 eV narrower than measured on average, and it can be 1 eV narrower in an ionic crystal.", "Coordinates of k are in the reciprocal axes of the conventional cell."], "caution": "The crystal's structure or ground state is in some doubt; see the notes after the results.", "structure": {"cell": {"a": 4.241, "b": 7.248, "c": 7.817, "alpha": 76.83, "beta": 90.98, "gamma": 72.98}, "sites": [["Te", "1a", 0, 0, 0], ["Te", "1a", 0.2532, 0.3389, 0.904], ["I", "1a", -0.1995, 0.6018, 0.6358], ["I", "1a", 0.9092, 0.5326, 0.1597], ["Br", "1a", 0.2509, 0.9541, 0.3188], ["Br", "1a", 0.613, 0.1311, 0.6634]], "relaxed_in": "r²SCAN+rVV10", "starting_structure": "a calculated one from the Open Quantum Materials Database"}, "values": {"band_gap_eV": 1.75, "gap_type": "indirect", "valence_top_at": "near k = (0.15, 0.04, −0.32)", "conduction_bottom_at": "zone-boundary point k = (0.5, 0, 0)", "least_direct_gap_eV": 1.85, "least_direct_gap_at": "zone-boundary point k = (0.5, 0, 0)", "band_gap_with_spin_orbit_eV": 1.55, "least_direct_gap_with_spin_orbit_eV": 1.71}, "ground_state": {"method": "r²SCAN+rVV10", "program": "dft", "energy_above_hull_meV_per_atom": 63, "band_gap_eV": 1.27, "band_gap_with_spin_orbit_eV": 1.1, "magnetic_order": "none"}, "notes_on_the_results": {"notes": ["The remaining notes are on the crystal's structure and ground state.", "The crystal's relaxation moved far from the starting structure."]}, "run_times": {"this_property": ["HSE06 single point with band energies, 2 runs (6 atoms): 14 s (16 k-points, bands at 4 k-points) and 34 s (84 k-points, bands at 13 k-points) on 16 vCPUs (Intel Xeon).", "HSE06+SOC single point with band energies (6 atoms, 16 k-points, bands at 4 k-points): 93 s on 16 vCPUs (Intel Xeon).", "Together these used 38 vCPU-minutes."]}}